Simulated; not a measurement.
{"material": "amorphous Si₅₀Ti₅₀ oxide", "family": "optical oxide films and glasses", "design": {"base": "Ti", "second": "Si", "second_percent": 50, "third": null, "third_percent": 0, "fourth": null, "fourth_percent": 0}, "nominal_atomic_percent": {"O": 66.67, "Si": 16.67, "Ti": 16.67}, "method": "One cell of this glass, which learned potentials quenched from the melt and DFT then relaxed. One cell's values scatter about the glass's. Springs kept the hot anions from pairing. So fast a quench leaves more disorder than a real glass has, and the composition may really crystallise or unmix. VASP then calculated the cells in r²SCAN+rVV10 at one k-point, without spin. A cell counts as relaxed if no force is over 0.15 eV/Å. A learned potential proposes how the ions follow a strain or a field, and directions in which it slides are pinned. That can leave one cell's modulus a fifth too high. The moduli are Voigt's averages, an upper bound. Neighbours are counted within 1.32 times the cation's usual distance to its three nearest anions, and their means are over the cations. The mean bond length averages each kind of bond's median. The formation energy is from the elements' crystals and molecules, whose runs had their own cutoff and k-meshes, with no correction. The electrons' responses are plain r²SCAN's. The spectrum is of independent electrons on a finer mesh, with the empty bands raised by HSE06's shift. Tauc's line is fitted where α is 30,000 to 200,000 per cm, and no gap is given where it ends well below the cells' lowest transitions. The index is at 633 nm, from ε∞ in a finite field, with that spectrum's dispersion.", "check_against_measurements": {"summary": "Against measurements on dense films and bulk glasses of oxides and oxynitrides, this method's mean error, and its root-mean-square error in a change, were: density 1% low and 5% (45 cases); Young's modulus 18% low and 21% (29 cases); index 1% high and 3% (34 cases); dielectric constant κ 3% low and 37% (76 cases); Tauc gap 13% low and 23% (31 cases, and 1 with no value). Over amorphous materials of all sorts, they were 1% high and 2% for 50 bond lengths, and 1% high and 13% for 53 coordination numbers. No formation energy or thermal conductivity was compared.", "properties": {"density": {"bar": "met", "least_change_taken_as_resolved": "12%"}, "Young's modulus": {"bar": "missed, with an error in a change of 21% (23% among films), against a bar of 11% and 64% for predicting no change", "least_change_taken_as_resolved": "26%"}, "refractive index": {"bar": "missed, with an error in a change of 4.1% among films, against a bar of 3.5% and 19% for predicting no change", "least_change_taken_as_resolved": "7%"}, "dielectric constant κ": {"bar": "missed, with an error in a change of 37% (45% among films), against a bar of 15% and 90% for predicting no change", "least_change_taken_as_resolved": "57%"}, "Tauc gap": {"bar": "missed, with an error in a change of 23%, against a bar of 9% and 39% for predicting no change", "least_change_taken_as_resolved": "26%"}, "mean bond length": {"bar": "missed, with an error in a change of 2.7% among films, against a bar of 2% and 22% for predicting no change", "least_change_taken_as_resolved": "4%"}, "mean coordination number": {"bar": "missed, with an error in a change of 13% (15% among films), against a bar of 10% and 69% for predicting no change", "least_change_taken_as_resolved": "17%"}}}, "atoms_in_the_cell": {"O": 68, "Si": 17, "Ti": 17}, "density_g_per_cm3": 2.921, "youngs_modulus_gpa": 80.735, "mean_coordination": 4.5, "mean_bond_length_angstrom": 1.751, "formation_energy_ev_per_atom": -3.1, "bulk_modulus_gpa": 48.014, "shear_modulus_gpa": 33.095, "failures": [], "structure_from_the_learned_potential": {"cubic_cell_side_angstrom": 11.05, "positions_angstrom": {"O": [[5.478, 7.901, 0.788], [10.934, 1.609, 1.394], [1.61, 7.971, 9.227], [1.299, 10.433, 0.656], [0.198, 5.801, 8.848], [5.146, 5.451, 9.473], [8.846, 4.879, 9.507], [3.931, 3.89, 0.401], [4.76, 10.333, 9.161], [2.133, 3.047, 3.881], [4.285, 9.756, 5.273], [6.749, 2.005, 5.342], [10.932, 1.045, 9.978], [1.61, 0.446, 3.913], [8.29, 10.91, 5.611], [6.589, 0.594, 7.595], [7.253, 6.451, 8.053], [9.262, 6.053, 3.459], [7.49, 7.157, 5.51], [3.462, 9.847, 2.419], [3.341, 8.817, 7.487], [8.42, 8.687, 7.53], [5.232, 5.344, 6.901], [8.266, 0.52, 1.802], [6.291, 5.953, 2.289], [9.414, 3.001, 0.083], [0.693, 4.062, 5.905], [3.45, 9.002, 10.776], [0.598, 1.821, 7.643], [3.78, 6.592, 2.475], [6.701, 3.779, 8.504], [1.864, 5.024, 1.671], [8.847, 2.005, 7.078], [3.928, 1.099, 7.506], [8.177, 8.873, 3.092], [5.833, 8.463, 6.99], [7.947, 3.842, 2.819], [1.311, 3.312, 0.003], [1.544, 10.679, 8.442], [3.914, 7.124, 5.643], [9.372, 10.229, 10.838], [9.162, 4.027, 5.184], [6.424, 0.015, 3.594], [1.501, 7.679, 2.043], [10.116, 10.705, 3.54], [9.89, 8.363, 5.314], [2.631, 6.056, 7.669], [10.53, 3.91, 2.837], [2.655, 1.589, 1.768], [9.53, 7.473, 9.953], [4.088, 1.132, 3.915], [3.343, 3.487, 8.714], [5.288, 3.656, 3.484], [3.237, 4.508, 5.639], [7.083, 9.026, 9.879], [6.159, 2.052, 1.858], [7.699, 1.433, 10.65], [2.383, 5.7, 10.273], [9.971, 10.448, 8.208], [5.329, 1.846, 9.618], [10.607, 1.823, 4.83], [10.498, 5.407, 0.343], [1.663, 5.76, 4.031], [6.64, 3.963, 0.123], [0.129, 10.599, 5.93], [2.617, 1.297, 9.993], [5.529, 8.348, 3.338], [5.912, 10.725, 0.746]], "Si": [[2.186, 6.319, 2.598], [0.141, 0.346, 4.517], [3.726, 5.754, 6.511], [10.016, 5.923, 9.924], [5.204, 0.704, 8.468], [5.265, 7.194, 2.218], [1.858, 4.336, 4.824], [9.226, 4.442, 3.623], [2.607, 1.601, 3.374], [7.235, 7.684, 7.021], [1.721, 6.371, 8.962], [2.435, 4.483, 0.261], [0.151, 0.456, 8.482], [6.892, 0.935, 0.944], [6.145, 5.297, 8.219], [4.371, 8.529, 6.301], [7.587, 1.192, 6.457]], "Ti": [[10.789, 3.743, 1.049], [2.537, 1.927, 8.326], [2.722, 9.409, 9.018], [4.841, 10.0, 3.593], [5.503, 9.332, 10.71], [8.7, 7.531, 4.248], [5.734, 1.952, 3.813], [7.858, 3.426, 10.008], [8.297, 10.589, 3.425], [2.345, 9.13, 1.23], [1.52, 1.226, 0.41], [9.605, 9.788, 6.398], [4.82, 3.647, 9.85], [9.604, 0.98, 0.275], [10.283, 2.939, 6.141], [6.354, 4.153, 2.068], [8.857, 9.104, 9.549]]}}, "structure_relaxed_by_dft": {"cubic_cell_side_angstrom": 11.059, "positions_angstrom": {"O": [[5.482, 7.901, 0.792], [10.952, 1.581, 1.392], [1.601, 7.976, 9.245], [1.335, 10.437, 0.613], [0.202, 5.792, 8.83], [5.149, 5.467, 9.502], [8.884, 4.818, 9.46], [3.933, 3.889, 0.395], [4.767, 10.356, 9.182], [2.132, 3.053, 3.884], [4.305, 9.775, 5.271], [6.777, 2.003, 5.328], [10.934, 1.068, 9.985], [1.612, 0.456, 3.927], [8.301, 10.92, 5.626], [6.587, 0.596, 7.595], [7.257, 6.462, 8.065], [9.254, 6.052, 3.481], [7.49, 7.191, 5.516], [3.491, 9.872, 2.394], [3.324, 8.86, 7.491], [8.419, 8.709, 7.539], [5.226, 5.358, 6.921], [8.276, 0.525, 1.806], [6.309, 5.941, 2.279], [9.392, 2.991, 0.131], [0.702, 4.068, 5.918], [3.467, 8.992, 10.77], [0.595, 1.821, 7.651], [3.792, 6.581, 2.483], [6.677, 3.79, 8.527], [1.864, 5.034, 1.666], [8.848, 2.01, 7.109], [3.93, 1.111, 7.51], [8.171, 8.906, 3.117], [5.82, 8.471, 7.016], [7.959, 3.82, 2.83], [1.306, 3.311, 0.002], [1.509, 10.665, 8.477], [3.909, 7.145, 5.648], [9.381, 10.231, 10.84], [9.172, 4.031, 5.204], [6.422, 0.01, 3.591], [1.522, 7.691, 2.039], [10.12, 10.731, 3.576], [9.901, 8.359, 5.327], [2.637, 6.074, 7.677], [10.543, 3.91, 2.847], [2.651, 1.591, 1.761], [9.519, 7.451, 9.925], [4.09, 1.151, 3.919], [3.353, 3.51, 8.711], [5.284, 3.656, 3.456], [3.244, 4.523, 5.635], [7.084, 9.026, 9.861], [6.157, 2.041, 1.854], [7.7, 1.408, 10.648], [2.38, 5.698, 10.275], [9.952, 10.463, 8.221], [5.343, 1.855, 9.625], [10.622, 1.846, 4.867], [10.499, 5.398, 0.32], [1.655, 5.766, 4.03], [6.673, 3.958, 0.115], [0.132, 10.624, 5.965], [2.619, 1.303, 9.97], [5.547, 8.332, 3.35], [5.928, 10.709, 0.748]], "Si": [[2.192, 6.325, 2.602], [0.143, 0.367, 4.549], [3.724, 5.77, 6.512], [10.018, 5.898, 9.897], [5.208, 0.709, 8.476], [5.276, 7.184, 2.222], [1.86, 4.344, 4.826], [9.235, 4.44, 3.639], [2.607, 1.607, 3.371], [7.231, 7.702, 7.035], [1.719, 6.378, 8.965], [2.435, 4.484, 0.259], [0.134, 0.457, 8.49], [6.898, 0.921, 0.944], [6.142, 5.316, 8.237], [4.361, 8.551, 6.314], [7.598, 1.194, 6.467]], "Ti": [[10.792, 3.748, 1.051], [2.539, 1.958, 8.314], [2.709, 9.417, 9.037], [4.863, 9.986, 3.588], [5.509, 9.324, 10.71], [8.706, 7.552, 4.253], [5.735, 1.961, 3.813], [7.871, 3.388, 10.002], [8.299, 10.619, 3.445], [2.374, 9.13, 1.216], [1.525, 1.22, 0.393], [9.618, 9.786, 6.406], [4.829, 3.652, 9.856], [9.612, 0.974, 0.282], [10.293, 2.966, 6.182], [6.379, 4.146, 2.054], [8.86, 9.101, 9.554]]}}, "run_times": ["melt and quench on the learned potential PET-MAD-S 1.6 (with VASP's single points, to correct its pressure), 6 runs (102 atoms): 4,018 to 7,160 s each on 4 vCPUs (AMD EPYC, Intel Xeon).", "r²SCAN+rVV10 relaxation in VASP, 6 runs (102 atoms): 560 to 3,394 s each on 16 vCPUs (AMD EPYC, Intel Xeon).", "r²SCAN response to a field in VASP, 4 runs (102 atoms): 904 to 2,586 s each on 16 vCPUs (AMD EPYC, Intel Xeon).", "r²SCAN+rVV10 force constants in VASP, 4 runs (102 atoms): 724 to 992 s each on 16 vCPUs (AMD EPYC, Intel Xeon).", "r²SCAN+rVV10 elastic constants in VASP, 6 runs (102 atoms): 1,266 to 1,731 s each on 16 vCPUs (AMD EPYC, Intel Xeon).", "HSE06 levels in VASP, 4 runs (102 atoms): 173 to 267 s each on 16 vCPUs (AMD EPYC).", "r²SCAN optical spectrum in VASP, 4 runs (102 atoms): 593 to 902 s each on 16 vCPUs (AMD EPYC, Intel Xeon).", "r²SCAN response to a field in VASP (again, by damped steps, as the Born charges had missed their sum rule), 2 runs (102 atoms): 1,893 to 3,681 s each on 16 vCPUs (AMD EPYC, Intel Xeon)."]}